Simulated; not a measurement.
{"formula": "Zr4GeTe4", "space_group": "C2/m", "property": "electric field gradients and quadrupole couplings", "method": {"name": "r²SCAN+rVV10", "program": "dft", "known_error": "In our tests on 74 crystals, 83 quadrupole couplings of various elements lay typically 10% from the measured ones, and within 25% four times in five, though small ones can be far off."}, "notes": ["The gradients are for atoms at rest. Vzz is the tensor's principal value of largest size. A coupling is the size of eQVzz/h, for the isotope's tabulated quadrupole moment Q (Stone, IAEA, INDC(NDS)-0833, 2021). A site's number counts its element's sites in the structure's order.", "Spin–orbit coupling is left out, which can move the gradients at and beside Te. In our tests it moved some heavy elements' by next to nothing, and Bi's in Bi₂Se₃ by over half."], "structure": {"cell": {"a": 13.57, "b": 4.008, "c": 9.965, "beta": 120.26}, "sites": [["Zr", "4i", 0.1811, 0, 0.2738], ["Zr", "4i", 0.4171, 0, 0.0862], ["Ge", "2a", 0, 0, 0], ["Te", "4i", 0.1928, 0, 0.7986], ["Te", "4i", 0.3981, 0, 0.5902]], "relaxed_in": "r²SCAN+rVV10", "starting_structure": "a calculated one from the Alexandria database"}, "values": {"sites": {"Zr1": {"Vzz_1e21_V_per_m2": -3.91, "asymmetry": 0.23, "isotope": "91Zr", "quadrupole_coupling_size_MHz": 16.6, "highest_NQR_line_MHz": 4.94}, "Zr2": {"Vzz_1e21_V_per_m2": -0.73, "asymmetry": 0.71, "isotope": "91Zr", "quadrupole_coupling_size_MHz": 3.09, "highest_NQR_line_MHz": 0.857}, "Ge": {"Vzz_1e21_V_per_m2": 2.02, "asymmetry": 0.58, "Vzz_axis": "at 89° to its shortest bond (to Zr)", "isotope": "73Ge", "quadrupole_coupling_size_MHz": 9.56, "highest_NQR_line_MHz": 1.55}, "Te1": {"Vzz_1e21_V_per_m2": -8.03, "asymmetry": 0.31}, "Te2": {"Vzz_1e21_V_per_m2": 4.26, "asymmetry": 0.19}}}, "ground_state": {"method": "r²SCAN+rVV10", "program": "dft", "energy_above_hull_meV_per_atom": 18, "magnetic_order": "none"}, "notes_on_the_results": {"notes": ["By Löwdin's projections, Ge's p orbital along the axis of Vzz holds 1.09 electrons, and the two across it 1.09 each on average. These counts move charge from anions to cations, so they compare only between sites with like neighbours, and to about 0.03 electron. In our tests an imbalance of under 0.2 electron followed the gradient poorly.", "At Zr1, Zr2, Te1 and Te2, a coarser mesh of k-points may change the gradient by up to a quarter, or by 0.04 × 10²¹ V/m² where it is small."]}, "run_times": {"this_property": ["r²SCAN+rVV10 single point with electric field gradients, 2 runs (9 atoms): 26 s (864 k-points) and 39 s (1,701 k-points) on 16 vCPUs (AMD EPYC).", "r²SCAN+rVV10 single point (9 atoms, 400 k-points): 19 s on 16 vCPUs (AMD EPYC).", "Together these used 22 vCPU-minutes."]}}